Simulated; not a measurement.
{"formula": "SiAsTe3", "space_group": "R-3", "property": "one free layer's structure and bands, and the energy to peel it off the crystal", "method": {"name": "r²SCAN+rVV10, with HSE06 for the gap that is marked so", "program": "dft", "known_error": "In our tests its exfoliation energies lay within the wide scatter of measurements for three crystals and 35% under the one measurement for a fourth, the gaps of 11 monolayers were on average a fifth narrower than tunnelling spectra give on a substrate (which itself narrows them), and the ionisation energies of three dichalcogenides were within 0.15 eV of the usual values on a substrate, so that with the narrow gaps their affinities came out 0.4 to 0.6 eV too large, while wide-gap BN's ionisation energy was 1.5 eV too small. Those tests were all without HSE06."}, "notes": ["The layer's other figures leave out spin–orbit coupling.", "The shortest contact between the crystal's layers is Te–Te.", "The layer was relaxed with about 14 Å of vacuum between its images, keeping its symmetry, and wasn't tested for distortions or unstable vibrations. Its cell is converged to about 0.3% by its stress, with any steps made between relaxations in fixed cells.", "The space group and the ground state are the bulk crystal's, as are the sizes of the errors in the later notes, though their warnings about the method hold for the layer too.", "The remaining notes are on the crystal's structure and ground state.", "Without spin–orbit coupling, a narrow gap in r²SCAN+rVV10 of a compound of Sb, Te, Hg or Tl can be too wide as well as too narrow.", "With spin–orbit coupling a gap in r²SCAN+rVV10 is usually too narrow, so it needn't be nearer the real one than the gap without."], "caution": "Some of these results are doubtful; see the notes after them.", "values": {"exfoliation_energy_meV_per_Å2": 18.1, "exfoliation_energy_meV_per_atom": 76, "layer_band_gap_eV": 1.35, "layer_gap_is_direct": false, "layer_least_direct_gap_eV": 1.46, "layer_valence_top_at": "a point 0.5 of the way from Γ to M", "layer_conduction_bottom_at": "Γ", "layer_band_gap_hse06_eV": 1.64, "layer_band_gap_with_spin_orbit_eV": 1.22, "layer_ionisation_energy_eV": 5.19, "layer_electron_affinity_eV": 3.84, "layer_magnetic_order": "none", "layer_thickness_between_outermost_nuclei_Å": 3.72, "layer_strain_when_freed_percent": -0.3, "layer_spacing_in_the_crystal_Å": 7.08, "shortest_contact_between_layers_Å": 4.08}, "structure": {"free_layer": {"layer_group_in_its_standard_setting": "p-3", "cell": {"a": 6.943, "b": 6.943, "gamma": 120.0}, "columns": ["element", "x", "y", "height_Å"], "atoms": [["Si", 0.0, 0.0, -1.139], ["Si", 0.0, 0.0, 1.139], ["As", 0.3333, 0.6667, -0.037], ["As", 0.6667, 0.3333, 0.037], ["Te", 0.0012, 0.3479, -1.858], ["Te", 0.3467, 0.9988, -1.858], ["Te", 0.6521, 0.6533, -1.858], ["Te", 0.3479, 0.3467, 1.858], ["Te", 0.6533, 0.0012, 1.858], ["Te", 0.9988, 0.6521, 1.858]], "relaxed_in": "r²SCAN+rVV10"}, "bulk_crystal": {"cell": {"a": 6.964, "c": 21.239}, "sites": [["Si", "6c", 0, 0, 0.0537], ["As", "6c", 0, 0, 0.3317], ["Te", "18f", 0.0026, 0.3488, 0.9128]], "relaxed_in": "r²SCAN+rVV10", "starting_structure": "a guess, made by putting other elements into another crystal's structure, and relaxing or resizing it with learned potentials"}}, "ground_state": {"method": "r²SCAN+rVV10", "program": "dft", "energy_above_hull_meV_per_atom": 2, "magnetic_order": "none"}, "notes_on_the_results": {"notes": ["Where the edges lie is less sure than the gap, since other valleys may come close.", "In HSE06, by the DFT code, at the same positions and without spin–orbit coupling, the layer's gap is 1.64 eV, indirect by 0.14 eV. The crystal's gap in HSE06 is 1.03 eV.", "In the DFT code's r²SCAN+rVV10, the layer's gap is 1.22 eV with spin–orbit coupling and 1.35 eV without."]}, "run_times": {"this_property": ["r²SCAN+rVV10 single point, 7 runs (10 atoms): from 11 s (150 k-points) to 32 s (25 k-points, cell with vacuum) on 4 vCPUs (AMD EPYC), summing to 2.3 min.", "r²SCAN+rVV10 single point, 3 runs (10 atoms, 150 k-points): 9 to 21 s each on 16 vCPUs (AMD EPYC), summing to 40 s.", "r²SCAN+rVV10 relaxation in a fixed cell, 3 runs (10 atoms, 25 k-points, cell with vacuum): from 15 s (3 steps) to 2.0 min (8 steps) on 16 vCPUs (AMD EPYC), summing to 2.9 min.", "r²SCAN+rVV10 single point with band energies, 7 runs (10 atoms, cell with vacuum): from 10 s (16 k-points, bands at 17 k-points) to 20 s (16 k-points, bands at 47 k-points) on 16 vCPUs (AMD EPYC), summing to 93 s.", "r²SCAN+rVV10 single point with band energies, 5 runs (10 atoms, cell with vacuum): from 15 s to 42 s (both of those: 16 k-points, bands at 15 k-points) on 4 vCPUs, summing to 2.1 min.", "HSE06 single point with band energies (10 atoms, 32 k-points, bands at 5 k-points, cell with vacuum): 3.2 min on 32 vCPUs (AMD EPYC).", "HSE06 single point with band energies (10 atoms, 4×4×4 k-mesh, bands at 2 k-points): 1.7 min on 16 vCPUs (Intel Xeon).", "r²SCAN+rVV10+SOC single point with band energies, 2 runs (10 atoms, 9 k-points, cell with vacuum): 90 s (bands at 12 k-points) and 8.1 min (with a search for the band edges) on 16 vCPUs.", "Together these used 6.4 vCPU-hours."]}}